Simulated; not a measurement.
{"formula": "Y6MoO12", "space_group": "R-3", "property": "infrared spectrum", "method": {"name": "r²SCAN, from the harmonic vibrations at Γ and the Born charges", "program": "dft", "known_error": "In our tests of r²SCAN on 200 measured infrared and Raman lines of 41 crystals, half of the frequencies were within 1.6% and nine in ten within 7%, soft ones worst, but no intensity was compared with a measurement."}, "notes": ["By symmetry, the optical modes are 9Ag + 9Eg, seen in Raman spectra alone; and 9Au + 9Eu, seen in infrared spectra alone.", "The lines are at their harmonic, transverse frequencies. Stability away from Γ wasn't calculated. Only some are described one by one, mostly the strongest. Intensities are areas, averaged over directions and for a mole of the formula as it's written. A relative one has the largest as 100, and is null where symmetry forbids the line. Brackets give the direction of the field that is absorbed. Only the main shares of the kinetic energy are given. A line with no motion named may still stretch bonds.", "The remaining notes are on the crystal's structure and ground state.", "The gap in r²SCAN is typically 20 to 30% too narrow, by our tests."], "caution": "Some of these results are doubtful; see the notes after them.", "values": {"infrared_active_lines": 18, "strongest_line_cm-1": 315, "its_intensity_km_per_mol": 4363, "total_intensity_km_per_mol": 21817, "highest_polar_longitudinal_frequency_cm-1": 695, "lines": [{"frequency_cm-1": 112, "symmetry": "Eg", "relative_intensity": null, "raman_active": true, "kinetic_energy": "Y 89%"}, {"frequency_cm-1": 123, "symmetry": "Eu (⊥ c)", "relative_intensity": 48, "raman_active": false, "kinetic_energy": "Y 60%, O 30%"}, {"frequency_cm-1": 157, "symmetry": "Eu (⊥ c)", "relative_intensity": 26, "raman_active": false, "kinetic_energy": "Y 45%, O 38%, Mo 16%"}, {"frequency_cm-1": 259, "symmetry": "Au (∥ c)", "relative_intensity": 27, "raman_active": false, "kinetic_energy": "O 76%, Y 21%", "motion": "bends MoO₆ groups"}, {"frequency_cm-1": 315, "symmetry": "Au (∥ c)", "relative_intensity": 100, "raman_active": false, "kinetic_energy": "O 82%", "motion": "stretches Y–O"}, {"frequency_cm-1": 334, "symmetry": "Eu (⊥ c)", "relative_intensity": 98, "raman_active": false, "kinetic_energy": "O 70%, Y 16%", "motion": "stretches Y–O"}, {"frequency_cm-1": 367, "symmetry": "Eu (⊥ c)", "relative_intensity": 49, "raman_active": false, "kinetic_energy": "O 70%, Mo 20%"}, {"frequency_cm-1": 428, "symmetry": "Eu (⊥ c)", "relative_intensity": 68, "raman_active": false, "kinetic_energy": "O 86%", "motion": "stretches Y–O"}, {"frequency_cm-1": 527, "symmetry": "Eu (⊥ c)", "relative_intensity": 22, "raman_active": false, "kinetic_energy": "O 97%", "motion": "stretches Y–O"}, {"frequency_cm-1": 761, "symmetry": "Ag", "relative_intensity": null, "raman_active": true, "kinetic_energy": "O 100%", "motion": "stretches Mo–O symmetrically"}], "all_absorbing_lines_cm-1": [123, 126, 157, 190, 215, 246, 252, 259, 315, 334, 367, 383, 392, 428, 484, 527, 571, 579], "their_relative_intensities": [48, 0, 26, 3, 17, 3, 4, 27, 100, 98, 49, 3, 0, 68, 8, 22, 8, 16]}, "structure": {"cell": {"a": 9.75, "c": 9.326}, "sites": [["Y", "18f", 0.0424, 0.2551, 0.6439], ["Mo", "3a", 0, 0, 0], ["O", "18f", 0.032, 0.2235, 0.4003], ["O", "18f", 0.0382, 0.1828, 0.888]], "relaxed_in": "r²SCAN", "starting_structure": "a calculated one from the Materials Cloud three-dimensional crystals database, as copied in the data set Massive Atomic Diversity"}, "ground_state": {"method": "r²SCAN", "program": "dft", "energy_above_hull_meV_per_atom": 0, "magnetic_order": "none"}, "notes_on_the_results": {"notes": ["The second strongest line, at 334 cm⁻¹, is 98% as strong as the strongest, so a small error could make them change places.", "The Born charges, as means over directions and each element's atoms, are 3.92 for Y, 7.76 for Mo and −2.61 for O."]}, "run_times": {"this_property": ["r²SCAN DFPT Γ-point phonons, permittivity and Born charges with their ground state (19 atoms, 81 k-points, 200-point k-mesh for the field's response in a reduced basis): 4.8 min on 16 vCPUs (AMD EPYC)."]}}